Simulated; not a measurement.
{"formula": "BaRhAsO6", "space_group": "P312", "property": "altermagnetism and spin splitting", "method": {"name": "r²SCAN", "program": "dft", "known_error": "Its classing of a given order agreed with a second analysis for all 137 antiferromagnets in our tests, so it is as sure as the calculated order and structure."}, "notes": ["These values belong to the calculated collinear order, which may well not be the real one, and another order would have others.", "The remaining notes are on the crystal's structure and ground state.", "r²SCAN can choose the wrong magnetic order, or give one to a crystal that really has none."], "caution": "The crystal's structure or ground state is in some doubt; see the notes after the results.", "values": {"is_altermagnet": false, "largest_spin_moment_within_a_sphere_μB": 0.87}, "structure": {"cell": {"a": 5.068, "c": 5.78}, "sites": [["Ba", "1a", 0, 0, 0], ["Rh", "1d", "1/3", "2/3", 0.5], ["As", "1f", "2/3", "1/3", 0.5], ["O", "6l", 0.3978, 0.016, 0.315]], "relaxed_in": "r²SCAN", "starting_structure": "a calculated one from the Alexandria database"}, "ground_state": {"method": "r²SCAN", "program": "dft", "energy_above_hull_meV_per_atom": 96, "magnetic_order": "antiferromagnetic"}, "notes_on_the_results": {"notes": ["In the calculated order, spins are opposed in 2/3 of the Rh–Rh pairs at 5.07 Å and in none at 5.78 Å. The real crystal's pattern can be another.", "It isn't an altermagnet, since a translation takes one spin's atoms to the other's, which makes the two spins' bands the same at every k-point. None of the orders that were searched is one.", "The remaining notes are on the crystal's structure and ground state.", "Without a U, the gap in r²SCAN of a compound with moments on an open d shell can be several times too narrow.", "The ground state leaves out spin–orbit coupling, which is strong on Rh, and can change or remove the moments, and with them the order and any gap."]}}